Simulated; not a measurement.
{"formula": "Sc3CuAl3", "space_group": "Imm2", "property": "orbital make-up of the electronic states", "method": {"name": "r²SCAN, with Löwdin's projections of the states", "program": "our DFT code", "known_error": "In our tests on 61 crystals, our DFT code and VASP agreed within 0.05 eV on a centre and 1 point on a share nine times in ten, but another choice of orbitals often changes a share by 10 to 60% of itself, and typically moves a centre by 0.1 eV, or by 0.3 for an early metal's d and 0.7 for a metal's p."}, "notes": ["Our DFT code projects the states on free atoms' orbitals, made orthogonal by Löwdin's method, and our own script averages over energy, so counts and shares are approximate.", "A shell's centre is the mean energy of the middle 80% of its filled states, over all its element's atoms, and its marks are the means around their 10% and 90% points. Its count includes its share of the bonds, so a formally empty shell has one too.", "Energies are from the Fermi level, and states are counted down to −12 eV, or −17 for Sc 3d and Al 3p. A shell may have gaps between its marks, so its centre is a mean and needn't be a level. Weight in a distant band can pull a mark far out, and the centre too.", "Densities of states are of both spins, and are converged to about 5%, except beside narrow peaks and in dips. Those at the Fermi level are averaged over about 0.1 eV, so beside a steep edge they take in its tail.", "The rest of the states lies in shells that aren't named, such as most elements' outer s, or in no orbital, as between the atoms. Most metals' empty p shells aren't projected on, so their neighbours' counts and shares take in part of that weight.", "The d shell of Sc is wide enough to take in part of the neighbours' states, so its weight in the filled states and at the Fermi level can be too high."], "caution": "The crystal's structure or ground state is in some doubt; see the notes after the results.", "structure": {"cell": {"a": 3.286, "b": 4.343, "c": 18.396}, "sites": [["Sc", "2a", 0, 0, 0], ["Sc", "2a", 0, 0, 0.3932], ["Sc", "2b", 0, 0.5, 0.1924], ["Cu", "2b", 0, 0.5, 0.6246], ["Al", "2a", 0, 0, 0.5563], ["Al", "2a", 0, 0, 0.8357], ["Al", "2b", 0, 0.5, 0.7568]], "relaxed_in": "r²SCAN", "starting_structure": "a calculated one from the Alexandria database"}, "values": {"filled_shells": {"Sc 3d": {"electrons_per_atom": 1.9, "centre_eV": -1.48, "lower_mark_eV": -4.4, "upper_mark_eV": -0.2}, "Cu 3d": {"electrons_per_atom": 9.7, "centre_eV": -3.35, "lower_mark_eV": -3.9, "upper_mark_eV": -2.6}, "Al 3p": {"electrons_per_atom": 2.6, "centre_eV": -2.49, "lower_mark_eV": -5.7, "upper_mark_eV": -0.6}}, "states_at_the_fermi_level_per_eV_per_atom": 0.66, "mean_states_per_eV_per_atom_in_ranges_from_the_fermi_level": {"−1.5 to 0 eV": 0.66, "−0.3 to 0 eV": 0.65, "0 to 0.3 eV": 0.7, "0 to 1.5 eV": 0.62}, "shares_at_the_fermi_level_percent": {"Sc 3d": 67, "Al 3p": 18, "Cu 3d": 3, "the rest": 12}, "states_at_the_fermi_level_per_eV_per_atom_of_its_element": {"Sc 3d": 1.03, "Cu 3d": 0.13, "Al 3p": 0.29}}, "ground_state": {"method": "r²SCAN", "program": "our DFT code", "energy_above_hull_meV_per_atom": 60, "magnetic_order": "ferromagnetic", "kind_of_order_is_decided_in_this_method": false}, "notes_on_the_results": {"notes": ["Within 1.5 eV of the Fermi level the density of states, per eV and atom and averaged over about 0.1 eV, is highest (0.84) at +0.45 eV. Within 1.5 eV of the Fermi level it is lowest (0.44) at +1.05 eV.", "The remaining notes are on the crystal's structure and ground state.", "The magnetic order is undecided, since the lowest states are too close to rank with confidence. DFT often gives a metal weak moments that the real one lacks, so this one's may not be real."]}, "run_times": {"this_property": ["Our DFT code, r²SCAN single point with density of states (7 atoms, 11×11×11 k-mesh, 20×20×20 k-mesh for the density of states, spin-polarised): 2.4 min on 16 vCPUs (AMD EPYC)."]}}